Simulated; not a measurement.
{"formula": "HoVO4", "space_group": "I4_1/amd", "property": "relaxed structure and ground state", "method": {"name": "PBE", "program": "our DFT code", "in_general": "The crystal is relaxed with density functional theory in our DFT code, a plane-wave PAW code, using PBE, a GGA functional, with spin. DFT starts from a learned potential's guess (PET-MAD or PET-OMat) where that lies near the starting structure, and from the starting structure too where the guess goes far. A few collinear magnetic orders are tried wherever a moment survives, and the relaxation keeps the starting symmetry unless such an order lowers it. All this is at 0 K, for perfectly ordered crystals, without zero-point energy, spin–orbit coupling, a Hubbard U or long-range dispersion forces.", "caveats": ["Holding 4f in the core can leave false steps in formation energy against La and Lu, which keep it in the valence. We haven't measured them in PBE. A frozen 4f shell overstates the lanthanides' contraction. In our r²SCAN tests against measured cells, insulators' volumes were typically 2% too large with Pr or Nd and 1 to 2% too small with Dy to Tm, against 0.5% too large with Y, La or Lu.", "Our PAW files hold the 4f electrons of Ho in the core, as those of a trivalent ion, so its 4f moments and levels are left out unless a method treats that shell by name."]}, "notes": ["Ho is calculated as trivalent, with its 4f electrons held in the core, so their moment and levels are left out. Its PAW file is pslibrary's, regenerated by Quantum ESPRESSO 7.5's atomic code with an added f projector that was set by agreement with VASP.", "Holding 4f in the core can leave false steps in formation energy against La and Lu, which keep it in the valence. We haven't measured them in PBE. A frozen 4f shell overstates the lanthanides' contraction. In our r²SCAN tests against measured cells, insulators' volumes were typically 2% too large with Pr or Nd and 1 to 2% too small with Dy to Tm, against 0.5% too large with Y, La or Lu."], "values": {"volume_Å3_per_atom": 13.44, "density_g_per_cm3": 5.76, "formation_energy_eV_per_atom": -3.052, "band_gap_eV": 2.9, "least_direct_gap_eV": 2.9, "magnetic_order_without_4f_moments": "none"}, "structure": {"origin_choice": 2, "cell": {"a": 7.163, "c": 6.288}, "sites": [["Ho", "4a", 0, 0.75, 0.125], ["V", "4b", 0, 0.25, 0.375], ["O", "16h", 0, 0.0655, 0.2003]], "relaxed_in": "PBE", "starting_structure": "a measured one from the Crystallography Open Database", "before_relaxation": {"space_group": "I4_1/amd", "origin_choice": 2, "cell": {"a": 7.121, "c": 6.293}, "sites": [["Ho", "4a", 0, 0.75, 0.125], ["V", "4b", 0, 0.25, 0.375], ["O", "16h", 0, 0.064, 0.203]]}}, "measured": ["Measured at an unlisted temperature: a = 7.121 Å and c = 6.293 Å (Fuess and Kallel, Journal of Solid State Chemistry 5, 11, 1972; COD 1526061). The relaxed volume is 1.1% larger. In the measured cell, the relaxed fractional coordinates put every atom within 0.02 Å of its measured place."], "notes_on_the_results": {"notes": ["Relaxed HoVO₄: space group I4_1/amd, 12 atoms in the primitive cell, 13.44 Å³ per atom, 5.76 g/cm³", "Neighbours: Ho has 8 O (4 at 2.31 and 4 at 2.44 Å) [distorted HoO₈ triangular dodecahedron]. V has 4 O at 1.72 Å [VO₄ tetrahedron, angles 101 to 114°]. O has 1 V at 1.72 Å and 2 Ho at 2.31 and 2.44 Å. The shortest Ho–V distance is 3.14 Å, Ho–Ho 3.91 Å and V–V 3.91 Å.", "Formation energy: −3.052 eV per atom, from hcp Ho (space group P6_3/mmc), bcc V (space group Im-3m) and O₂ molecules.", "Magnetism: no moments survive from a start with parallel spins. Ho's 4f moment is left out, since its 4f electrons are held in the core.", "Band gap (PBE): 2.90 eV, direct, at Γ."]}, "run_times": {"this_calculation": ["Our DFT code, PBE single point, 2 runs (12 atoms): 4 s (256 k-points) and 7 s (4×4×4 k-mesh, spin-polarised) on 4 vCPUs (AMD EPYC).", "Our DFT code, PBE relaxation (12 atoms, 4×4×4 k-mesh, 6 steps): 18 s on 4 vCPUs (AMD EPYC).", "Our DFT code, PBE single point with band energies, 3 runs (12 atoms, 4×4×4 k-mesh): from 4 s (bands at 10 k-points) to 6 s (bands at 60 k-points) on 4 vCPUs, summing to 15 s.", "Together these used 2.9 vCPU-minutes."]}}